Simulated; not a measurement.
{"formula": "GaS", "space_group": "R-3m", "property": "phonon-limited carrier mobility", "of": {"carriers": "electrons"}, "method": {"name": "Iterated Boltzmann equation with all phonons and electron–phonon matrix elements in PBEsol at the structure given, dipoles and quadrupoles included, on bands that our own script fitted to HSE06's, without spin–orbit coupling", "program": "ABINIT 10.8.3, and our DFT code for HSE06's bands", "known_error": "It leaves out defects, dopants and two-phonon scattering, and in our tests on ten mobilities it gave 0.7 to 3.2 times the measured value, and typically 1.7 times. None of those ten was across layers, where GaSe's electrons got 5 to 6.5 times their measured mobility."}, "notes": ["The conductivity mass is the harmonic mean over three axes.", "Values without an axis are means over directions.", "The phonon that bends the layers is hard to interpolate, and our own script may have corrected it, which moved that phonon by 15 to 27% in two tests.", "The remaining notes are on the crystal's structure and ground state.", "A real form can lie above another if it is made at high pressure or temperature. DFT can also misrank two forms, as r²SCAN puts rutile above anatase, and hcp Co above bcc.", "The gap in r²SCAN+rVV10 is typically 20 to 30% too narrow, by our tests."], "caution": "Some of these results are doubtful; see the notes after them.", "values": {"drift_mobility_300K_cm2_per_V_s": 110, "drift_mobility_by_axis_300K_cm2_per_V_s": {"a": 89, "c": 140}, "weighted_mobility_300K_cm2_per_V_s": 180, "diffusion_coefficient_300K_cm2_per_s": 2.8, "momentum_relaxation_time_300K_fs": 31, "acoustic_branches_share_of_resistance_to_nearest_5_percent": null, "conductivity_mass_300K_in_electron_masses": 0.52, "conductivity_mass_by_axis_300K_in_electron_masses": {"a": 0.57, "c": 0.43}, "density_of_states_mass_of_all_valleys_300K_in_electron_masses": 1.4, "effective_density_of_states_300K_1e19_per_cm3": 4.3, "modelled_seebeck_coefficient_at_1e18_per_cm3_300K_microvolt_per_K": -490, "modelled_highest_power_factor_300K_microwatt_per_cm_K2": 21, "electronic_permittivity": 5.8, "static_permittivity": 8.1, "highest_phonon_energy_meV": 46}, "structure": {"cell": {"a": 3.588, "c": 23.256}, "sites": [["Ga", "6c", 0, 0, 0.0523], ["S", "6c", 0, 0, 0.2351]], "relaxed_in": "r²SCAN+rVV10", "starting_structure": "a calculated one from the Materials Project"}, "ground_state": {"method": "r²SCAN+rVV10", "program": "our DFT code", "energy_above_hull_meV_per_atom": 6, "magnetic_order": "none"}, "notes_on_the_results": {"notes": ["Along at least one direction, the mobility isn't converged.", "The electrons lie in three valleys at the zone-boundary point k = (0, 0.5, 1) in the cell's reciprocal vectors. The band's next minimum is 0.17 eV further from the gap, in one valley at the zone-boundary point k = (0, 0, 1.5) in the cell's reciprocal vectors.", "The acoustic phonons (the three lowest branches) cause about 10% of the resistance, as found by a run with them alone.", "The permittivities are PBEsol's, with its gap widened by 0.92 eV, as much as HSE06 widens it between PBEsol's edges. 1/ε∞ − 1/ε₀, together with the polar phonons' energy, sets how strongly those of long wavelength scatter. At shorter wavelengths the scattering keeps more of PBEsol's own screening.", "The Seebeck coefficient and the power factor are from a model with these carriers alone, in which the conductivity is a power of the energy, fitted to the Boltzmann equation's solution. The power factor is the highest within the doping that the model covers, at about 5 × 10¹⁹ per cm³. The model leaves out scattering by dopants, screening by their carriers, and phonon drag. In our tests on 19 samples of seven crystals, within the doping that it covers, it gave 0.3 to 1.4 times the measured Seebeck coefficients, and typically 0.8 times. It gave 1.2 to 6 times four measured power factors.", "With PBEsol's own bands (conductivity mass 0.31 mₑ) and electronic permittivity (6.5), the mobility would be about 8.1 times as high. On PBEsol's own bands the main kind of valley holds only 27% of the electrons, so the result rests on HSE06's offsets between the valleys. With a third as many wavevectors for the carriers, the mobility is 16% higher, so a finer mesh would probably lower it further. That is for the mean. The coarser mesh gives 63 in the basal plane and 240 along c, so the mobility isn't converged in any direction. That coarser mesh, or one like it, gave the acoustic phonons' share and the values on PBEsol's own bands, which may be far off, so the share isn't among the values.", "The remaining notes are on the crystal's structure and ground state.", "The crystal lies 6 meV per atom above another structure of this formula, a measured one (COD 9008966) in space group P6_3/mmc."]}, "run_times": {"this_property": ["ABINIT, PBEsol search for band valleys with its ground state (4 atoms): 7.5 min on 32 vCPUs (AMD EPYC).", "ABINIT, PBEsol DFPT electron–phonon coupling with its ground state and iterative Boltzmann mobilities (4 atoms, 5×5×5 q-mesh, k-meshes up to 32×32×32 near the band edge): 4.9 h on 60 vCPUs (AMD EPYC)."]}}